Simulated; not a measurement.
{"formula": "ZrRuAs", "space_group": "Pnma", "property": "orbital make-up of the electronic states", "method": {"name": "r²SCAN, with Löwdin's projections of the states", "program": "our DFT code", "known_error": "In our tests on 61 crystals, our DFT code and VASP agreed within 0.05 eV on a centre and 1 point on a share nine times in ten, but another choice of orbitals often changes a share by 10 to 60% of itself, and typically moves a centre by 0.1 eV, or by 0.3 for an early metal's d and 0.7 for a metal's p."}, "notes": ["Our DFT code projects the states on free atoms' orbitals, made orthogonal by Löwdin's method, and our own script averages over energy, so counts and shares are approximate.", "A shell's centre is the mean energy of the middle 80% of its filled states, over all its element's atoms, and its marks are the means around their 10% and 90% points. Its count includes its share of the bonds, so a formally empty shell has one too.", "Energies are from the Fermi level, and states are counted down to −12 eV, or −17 for Zr 4d, As 4s and As 4p. A shell may have gaps between its marks, so its centre is a mean and needn't be a level. Weight in a distant band can pull a mark far out, and the centre too.", "Densities of states are of both spins, and are converged to about 5%, except beside narrow peaks and in dips. Those at the Fermi level are averaged over about 0.1 eV, so beside a steep edge they take in its tail.", "The rest of the states lies in shells that aren't named, such as most elements' outer s, or in no orbital, as between the atoms. Most metals' empty p shells aren't projected on, so their neighbours' counts and shares take in part of that weight."], "structure": {"cell": {"a": 6.567, "b": 4.023, "c": 7.484}, "sites": [["Zr", "4c", 0.0217, 0.25, 0.1862], ["Ru", "4c", 0.1501, 0.25, 0.5602], ["As", "4c", 0.2706, 0.25, 0.8797]], "relaxed_in": "r²SCAN", "starting_structure": "a calculated one from the Open Quantum Materials Database"}, "values": {"filled_shells": {"Zr 4d": {"electrons_per_atom": 3.1, "centre_eV": -2.69, "lower_mark_eV": -7.1, "upper_mark_eV": -0.5}, "Ru 4d": {"electrons_per_atom": 7.3, "centre_eV": -2.57, "lower_mark_eV": -5.2, "upper_mark_eV": -0.8}, "As 4s": {"electrons_per_atom": 1.4, "centre_eV": -12.47, "lower_mark_eV": -12.9, "upper_mark_eV": -9.6}, "As 4p": {"electrons_per_atom": 3.5, "centre_eV": -4.83, "lower_mark_eV": -6.4, "upper_mark_eV": -1.9}}, "states_at_the_fermi_level_per_eV_per_atom": 0.62, "mean_states_per_eV_per_atom_in_ranges_from_the_fermi_level": {"−1.5 to 0 eV": 0.78, "−0.3 to 0 eV": 0.57, "0 to 0.3 eV": 0.55, "0 to 1.5 eV": 0.49}, "shares_at_the_fermi_level_percent": {"Ru 4d": 47, "Zr 4d": 39, "As 4p": 9, "As 4s": 1, "the rest": 5}, "states_at_the_fermi_level_per_eV_per_atom_of_its_element": {"Zr 4d": 0.72, "Ru 4d": 0.88, "As 4s": 0.013, "As 4p": 0.16}}, "ground_state": {"method": "r²SCAN", "program": "our DFT code", "energy_above_hull_meV_per_atom": 0, "magnetic_order": "none"}, "notes_on_the_results": {"notes": ["Within 1.5 eV of the Fermi level the density of states, per eV and atom and averaged over about 0.1 eV, is highest (1.42) at −1.35 eV. It stays above half of that from −2.68 to −0.78 eV, which reaches beyond those 1.5 eV. Within 1.5 eV of the Fermi level it is lowest (0.15) at +0.75 eV."]}, "run_times": {"this_property": ["Our DFT code, r²SCAN single point with density of states (12 atoms, 270 k-points, 1,440-point k-mesh for the density of states): 25 s on 16 vCPUs (AMD EPYC)."]}}